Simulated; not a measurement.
{"step": "Al(C2H5)3* + RuCl2(CO)3* → Al(C2H5)3Cl* + RuCl(CO)3*", "face": "RuAl(110)", "about": "Part of a network of reactions for the thermal atomic layer deposition of RuAl on itself. The slab was cut from the crystal at rev-vdW-DF2's lattice (a = 2.993 Å), and is 6.3 Å thick, with its lowest 50% of atoms held and Al and Ru outermost. In rev-vdW-DF2 its surface energy is 42% above that of the lowest face that was tried, (100), at chemical potentials midway between those of the film's equilibria with its two neighbouring solids. In rev-vdW-DF2's tests of this slab with Cl, CO and an adatom, a finer k-mesh than the energies' moved an energy of adsorption by up to 0.007 eV (0.4%), a wider cell (where the site was the same) by 0.01 eV (0.6%), and more held layers by 0.05 eV (2.7%), where the percentages are of those energies' mean size. The clean slab has no moment in rev-vdW-DF2, but r²SCAN+rVV10 has a magnetic state that is 1 meV an atom lower, which isn't used.", "method": "Plane-wave PAW DFT in our DFT code. rev-vdW-DF2 made the structures and vibrations, from starts that learned potentials proposed, and r²SCAN+rVV10, optB88-vdW and RPBE are single points on those structures. optB88-vdW is close kin to rev-vdW-DF2, so their agreement shows little, and RPBE has no dispersion, so it binds large fragments too weakly. A star marks what is adsorbed. Each fragment is alone in its cell on a clean face, where a film that grows is crowded and rough. Energies are electronic, with no zero-point energy unless they say so. The slab is Al56Ru56, with its lowest 56 atoms held, in a cell of 1.77 nm² by 25 Å, with a dipole correction. Its k-mesh is 2×2 shifted for structures and 3×3 shifted for energies, which are extrapolated from a Gaussian smearing of 0.2 eV. Each energy had a search for lower electronic states. rev-vdW-DF2's also tested for a magnet, and the other methods have spin only where it found one. Wavenumbers are with the slab held still, so by the reduced mass the stretch of a bond to one of its atoms is too low, by up to about half where that atom is much the lighter. Reactants and products are each at their lowest found, and apart, from runs that aren't among those timed here. For a metal complex that any cycle doses, a whole silane, H2, O2, O3 and N2O, that is only among the forms in which it lands from the gas. Atoms count as bonded within 1.22 times the sum of their covalent radii plus 0.1 Å, and hollows of different stacking aren't told apart.", "search": "The learned potential PET-MAD began 18 scans and 40 guesses with the bonds half made, and refined the lowest, which it also tried at 24 other places. Another learned potential climbed from 32 copies of the lowest tops. DFT tried 1 of the lowest paths, and a lower one may exist. Moves between sites and conformers are taken to be faster than the step. One calculator jumped between all these structures, which is the likely cause of any warning on its trajectory's energy.", "known_errors": ["Against 15 barriers of small molecules on Ru, Rh, Ir and NiAl, derived from measurements (three are those of functionals that match molecular beams, one of them RPBE), the mean absolute error was 0.41 eV (46% of the mean size) in rev-vdW-DF2, 0.50 (55%) in r²SCAN+rVV10, 0.35 (39%) in optB88-vdW and 0.16 (18%) in RPBE. On average rev-vdW-DF2 put the 7 from the gas 0.56 eV (77%) too low, the 5 splittings on the surface 0.29 eV (31%) too low and the 3 recombinations 0.28 eV (22%) too high. In rev-vdW-DF2, 29 differences between them of over 0.2 eV (0.87 on average) were 58% off, and 86% had the right sign. So rev-vdW-DF2 missed our pass mark (0.2 eV and 25%, with differences under 50% off and 85% right in sign). RPBE met it. Trends between faces are barely tested. No measured case had a halogen, a precursor or a large ligand, or was on Mo or a silicide.", "In all 26 whole reactions that were checked against tabulated enthalpies (of metal halides, carbonyls and RuO₄), all four methods put the way from the gaseous precursor to the film too far uphill, by a mean 1.6 to 1.9 eV a molecule (47% to 57% of the mean size). Their spread doesn't show this error, and how it's shared among the steps is unknown.", "A random 162 steps were searched again on PET-MAD alone, about three times as hard and from another seed. In rev-vdW-DF2 its top was over 0.1 eV lower (about 14% of a typical barrier) in 24, and that much higher in 11. Only 10 of the lower ones were converged saddles that lead to the products, and those were at most 0.5 eV lower.", "As a test of the program alone, VASP made r²SCAN+rVV10 single points on the same structures for 1099 steps of smaller fragments without spin. Its barriers differed from our DFT code's by a mean 0.004 eV (0.6% of their mean size), and by at most 0.03."], "outcome": "The top is a saddle that was converged on DFT's forces, with a negative curvature along its mode. DFT relaxations from its two sides gave the structures before and after it. Those could stop at 0.05 eV/Å, so either may be a shelf and no true minimum.", "top_above_the_reactants_eV": {"rev-vdW-DF2": 1.03, "r²SCAN+rVV10": 1.23, "optB88-vdW": 0.93, "RPBE": 0.95, "range": "0.30 eV, 29% of their mean size (0.30 eV without RPBE)"}, "reaction_energy_eV": {"rev-vdW-DF2": 0.1, "r²SCAN+rVV10": 0.18, "optB88-vdW": 0.15, "RPBE": 0.08, "range": "0.10 eV, 78% of their mean size (0.08 eV without RPBE)", "signs": "agree"}, "rates": {"about": "By transition-state theory, at kT/h over the highest in free energy of the top and the two sides, with no tunnelling, diffusion or count of equivalent paths. Where two fragments meet, a constant is per site, and is to be multiplied by both coverages. The adsorbate's atoms vibrate harmonically on a rigid slab, with imaginary modes and those under 50 cm⁻¹ raised to that, which understates the entropy of what is loosely bound.", "°C": [200, 300, 400], "forward": {"rev-vdW-DF2_zero_point_change_to_the_top_eV": 0.02, "rev-vdW-DF2_prefactor_over_the_top_at_300_°C_per_s": "4.8e+12", "log10_rate_constant_per_s": {"rev-vdW-DF2": [1.5, 3.4, 4.8], "r²SCAN+rVV10": [-0.7, 1.7, 3.3], "optB88-vdW": [2.5, 4.3, 5.5], "RPBE": [2.3, 4.1, 5.4], "range": [3.2, 2.6, 2.2], "range_without_RPBE": [3.2, 2.6, 2.2]}}, "backward": {"rev-vdW-DF2_zero_point_change_to_the_top_eV": 0.0, "rev-vdW-DF2_prefactor_over_the_top_at_300_°C_per_s": "2.1e+12", "log10_rate_constant_per_s": {"rev-vdW-DF2": [2.5, 4.2, 5.4], "r²SCAN+rVV10": [1.2, 3.1, 4.5], "optB88-vdW": [4.0, 5.5, 6.5], "RPBE": [3.1, 4.7, 5.9], "range": [2.8, 2.4, 2.0], "range_without_RPBE": [2.8, 2.4, 2.0]}}}, "in_rev-vdW-DF2": {"apart": {"Al(C2H5)3*": "Al to 1 Al and 2 Ru; C to 1 Ru", "RuCl2(CO)3*": "Ru to 2 Al and 2 Ru; C to 1 Al and 2 Ru (×2); O to 1 Ru (×2); Cl to 2 Ru (×2)", "Al(C2H5)3Cl*": "Al to 1 Al and 1 Ru; C to 2 Ru; H to 1 Ru; Cl to 1 Al and 2 Ru", "RuCl(CO)3*": "Ru to 2 Al and 2 Ru; C to 1 Al and 2 Ru (×3); O to 1 Ru (×2); Cl to 2 Ru"}, "along_the_path": {"before": {"eV_against_the_top_on_the_structures_mesh": -0.29, "parting_Ru23–Cl30_Å": 2.59, "forming_Al1–Cl30_Å": 4.47, "bonded": "Al to 2 Al and 2 Ru; C to 1 Ru (×2); H to 1 Ru (×2); Ru to 2 Al and 2 Ru; C to 1 Al and 2 Ru (×2); O to 1 Ru (×2); Cl to 2 Ru (×2)"}, "top": {"eV_against_the_top_on_the_structures_mesh": 0.0, "parting_Ru23–Cl30_Å": 3.09, "forming_Al1–Cl30_Å": 3.16, "bonded": "Al to 1 Al and 1 Ru; H to 1 Ru (×2); C to 1 Ru; Ru to 2 Al and 2 Ru; C to 1 Al and 2 Ru (×2); O to 1 Ru (×2); Cl to 1 Ru (×2)"}, "after": {"eV_against_the_top_on_the_structures_mesh": -0.02, "parting_Ru23–Cl30_Å": 3.49, "forming_Al1–Cl30_Å": 2.81, "bonded": "Al to 1 Al and 1 Ru; C to 1 Ru; H to 1 Ru; Ru to 2 Al and 2 Ru; C to 1 Al and 2 Ru (×2); O to 1 Ru (×2); Cl to 1 Al and 1 Ru; Cl to 1 Ru"}}, "at_the_top": {"bonds_to_the_slab_Å": {"Al1–Ru(s)": [2.63], "Al1–Al(s)": [2.82], "H4–Ru(s)": [2.0], "C9–Ru(s)": [2.28], "H14–Ru(s)": [1.89], "Ru23–Al(s)": [2.61, 2.69], "Ru23–Ru(s)": [2.76, 2.93], "C26–Ru(s)": [2.04, 2.17], "C26–Al(s)": [2.41], "O27–Ru(s)": [2.27], "C28–Ru(s)": [2.12, 2.21], "C28–Al(s)": [2.29], "O29–Ru(s)": [2.27], "Cl30–Ru(s)": [2.42], "Cl31–Ru(s)": [2.42]}, "own_bonds_Å": {"Al1–C2": 2.04, "C2–H4": 1.15, "C2–C5": 1.53, "Al1–C9": 2.28, "Al1–H11": 1.94, "C9–C12": 1.52, "C12–H14": 1.15, "Al1–C16": 1.99, "C16–C19": 1.54, "Ru23–C24": 1.91, "C24–O25": 1.15, "Ru23–C26": 2.08, "C26–O27": 1.24, "Ru23–C28": 2.04, "C28–O29": 1.24, "Ru23–Cl31": 2.39}, "bader_charge_e": -2.0, "bader_charges_e": {"Al1": 2.07, "C2": -0.61, "C5": 0.03, "C9": -0.38, "C12": -0.03, "C16": -0.62, "C19": 0.03, "Ru23": 0.34, "C24": 0.97, "O25": -1.09, "C26": 0.36, "O27": -1.06, "C28": 0.29, "O29": -1.06, "Cl30": -0.56, "Cl31": -0.47}, "work_function_eV": {"clean": 4.91, "with_it": 5.0}, "d_band_centre_of_the_bonded_atoms_when_clean_eV": -0.83, "largest_move_of_a_slab_atom_Å": 0.36, "wavenumbers_cm-1": "20i 43 57 60 65 81 88 94 97 109 114 117 120 123 143 149 152 160 169 174 210 219 223 230 242 251 254 263 272 281 287 315 342 351 356 365 393 408 437 448 464 468 483 539 547 556 580 624 816 838 902 928 934 957 967 983 997 1116 1149 1159 1172 1211 1251 1280 1304 1342 1364 1377 1391 1417 1419 1435 1440 1457 1460 1495 1543 2002 2352 2466 2752 2825 2900 2907 2907 2932 2936 2938 2953 2975 2977 2995 3030", "structure_Å": "Al1 0.00 0.00 2.49; C2 0.39 -1.97 2.81; H3 1.19 -1.92 3.57; H4 0.98 -2.48 1.96; C5 -0.68 -2.96 3.27; H6 -0.26 -3.93 3.57; H7 -1.41 -3.18 2.46; H8 -1.25 -2.57 4.13; C9 -2.24 0.42 2.39; H10 -2.64 1.44 2.50; H11 -1.69 0.35 3.36; C12 -3.35 -0.61 2.52; H13 -2.99 -1.64 2.53; H14 -4.23 -0.47 1.79; H15 -3.93 -0.47 3.45; C16 0.41 1.07 4.12; H17 -0.06 2.06 4.05; H18 1.49 1.26 4.16; C19 -0.03 0.36 5.41; H20 -1.12 0.17 5.44; H21 0.20 0.95 6.31; H22 0.46 -0.62 5.53; Ru23 4.68 2.58 2.02; C24 4.30 3.13 3.81; O25 4.06 3.47 4.88; C26 2.71 3.03 1.54; O27 1.70 2.95 2.25; C28 5.11 4.52 1.57; O29 5.54 5.44 2.28; Cl30 3.14 -0.10 2.22; Cl31 6.43 1.01 2.51; Al(s) 1.11 -0.05 -0.10; Ru(s) -1.32 0.67 0.31; Ru(s) 1.15 -2.69 -0.02; Ru(s) -3.76 -0.97 0.02; Al(s) 3.60 1.54 -0.12; Al(s) 6.13 3.35 -0.12; Ru(s) 3.55 4.27 0.16; Ru(s) 6.09 0.85 0.11; Ru(s) 1.18 2.56 0.08; Ru(s) 5.98 5.91 0.09; Ru(s) 3.57 -1.01 0.02"}}, "notes": ["Whatever has over nine atoms other than H is in a wider cell than the rest. Each energy is taken against its own cell's clean slab."], "doubts": ["Some of these results are doubtful; see the notes after them."], "notes_on_the_results": {"doubts": ["Al(C2H5)3Cl* is 0.15 eV higher in rev-vdW-DF2 in the lowest pose found with no bond past the usual limit."]}, "run_times": ["a search for a fragment's poses with the learned potential PET-MAD (134 atoms): 2,149 s on 16 vCPUs (Intel Xeon).", "a search for a step's saddles with the learned potential PET-MAD (143 atoms): 4,263 s on 16 vCPUs (Intel Xeon).", "rev-vdW-DF2 search for a saddle and its ends in our DFT code, with the learned potential PET-MAD choosing the steps (143 atoms): 1,049 s on 16 vCPUs (AMD EPYC).", "rev-vdW-DF2 relaxation of a slab in our DFT code (112 atoms): 59 s on 16 vCPUs (Intel Xeon).", "rev-vdW-DF2 single point on a slab in our DFT code, with a search for lower electronic states, 3 runs (112 to 143 atoms): 43 to 1,091 s each on 16 vCPUs (AMD EPYC, Intel Xeon).", "r²SCAN+rVV10 single point on a slab in our DFT code, with a search for lower electronic states, 2 runs (112 to 143 atoms): 177 to 363 s each on 16 vCPUs (AMD EPYC).", "optB88-vdW single point on a slab in our DFT code, with a search for lower electronic states, 2 runs (112 to 143 atoms): 96 to 302 s each on 16 vCPUs (AMD EPYC, Intel Xeon).", "RPBE single point on a slab in our DFT code, with a search for lower electronic states, 2 runs (112 to 143 atoms): 69 to 159 s each on 16 vCPUs (AMD EPYC, Intel Xeon).", "searches for saddles and their ends with a learned potential, and not DFT (143 atoms): 27 s on one shared H100.", "rev-vdW-DF2 force constants of an adsorbate by finite differences in our DFT code, 6 runs (143 atoms): 936 to 2,662 s each on 16 vCPUs (AMD EPYC, Intel Xeon)."]}